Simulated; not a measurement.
{"step": "As–As + H₂ → As–H + H–As, on a path that also includes another move of the atoms", "site": "one of the stack's own As–As bonds", "place": "1.2 Å into the In₀.₅Ga₀.₅As from interface 2, the lower As-terminated (001) face of In₀.₅Ga₀.₅As under Al₂O₃", "stack": "Al₂O₃ on As-terminated In₀.₅Ga₀.₅As(001)", "model": "The clean cell has 247 atoms and is 11.8 × 11.7 Å in the plane. It repeats 20 Å of In₀.₅Ga₀.₅As and 12 Å of amorphous Al₂O₃, with no vacuum. The cell is a periodic stack of 20 Å of In₀.₅Ga₀.₅As(001), at its own r²SCAN lattice in the plane, and 12 Å of amorphous Al₂O₃, of about 3.2 g/cm³. The alloy is ordered, with In and Ga in alternate planes that are normal to the interface. The channel's two faces have 13 As–Al and 4 As–H bonds, and 4 As–As between their own atoms. The film has just enough oxygen to close every shell. The learned potentials NEP89 and PET-MAD melted the film and cooled it over about 110 ps, with restraints that kept the faces' chosen bonds, the layers and a small dipole, and kept it from crystallising. It was chosen from several such quenches for a clean gap and a weak field in the channel, in r²SCAN. r²SCAN made and undid 12 defects in it, to let it settle, and relaxed its atoms and its period. A real interface has many local structures, and this is only one model. Its faces' As was allowed to bond to the film's metal but not to O, which sets a large dipole. Seven As atoms there are threefold. In HSE06 the film's bands, and probably its defects' levels with them, lie 1.7 eV lower against the channel than on a cation-terminated (001) face, and the barrier for electrons is 1.1 eV in place of 2.8. Measured barriers are nearer the latter.", "method": "Plane-wave PAW DFT in our DFT code, with waves that fade out about a cutoff of 510 eV and end at 561, the one k-point (¼, ¼, ¼) and 0.01 eV of Gaussian smearing. A model of springs sketched routes for this step, with its possible partners and the sides from which they meet. A learned potential followed those, and proposed 4 routes. The meta-GGA r²SCAN took a single point at each one's top, and relaxed the ends of each, with all atoms free in a fixed lattice. It ran a climbing-image nudged elastic band of five inner images on 2 of them, and the one with about the lowest top is given, with a preference for the named bonds and for low ends. The screened hybrid HSE06 then relaxed that route's ends and band again. The values in the double range-separated hybrid HISS are single points on HSE06's structures. The values in r²SCAN+rVV10 and the GGA RPBE are single points on r²SCAN's structures. The periodic images of each stage's fitted dipole are removed by this study's own model of layered dielectrics. Every functional's start, top and end were solved with a search for lower electronic states. This is one step at one site of one model, and another mechanism can be lower. The energies have no vibrations, tunnelling or temperature.", "known_errors": "Against 10 measured activation energies of H₂'s reaction with dangling bonds and of the H's loss, with zero-point terms, HSE06 was 0.35 eV off on average (16% of their size). That missed our marks, but beat predicting no change between like cases. The others' mean misses were: HISS 0.36 eV (17%), r²SCAN 0.39 eV (18%). At the Si and Ge of a channel, its barriers counted from H₂ in the gas were on average 0.33 eV too low (21%), and its energies to free an H atom 0.48 eV too high (18%). Some of the measured barriers count from H₂ dissolved in the oxide, which could move that first error by 0.1 eV (6%) either way. Those are all in Si, SiGe, SiC or SiO₂, and no other material's, passivant's or step's energy was checked. In 162 cases drawn at random, a wider search from another seed found a top over 0.1 eV lower in r²SCAN for 11, by up to 1.05 eV (65% of its barrier). In 124 cases, VASP's r²SCAN barrier on the same structures differed by 0.01 eV on average (0.9%).", "notes": ["In HSE06 and r²SCAN the top still has the end's bonds unstretched. They change between other images, where a top of their own wasn't climbed, and could be higher.", "In HSE06 and r²SCAN the path passes a well of at least 0.51 eV, so it is more than one step, and only one of its tops was climbed."], "conventions": "The reaction energy is the end's less the start's. Each is this route's own local minimum, with the reactants or the products side by side, and their lowest form can lie well under it. Atoms keep their numbers in the clean stack, but for added ones and the site's own H, which follow those, and z runs across the layers. Each near atom is given in one periodic image, so a bond may cross the cell's edge. An IAO charge is an atom's charge in our DFT code's intrinsic atomic orbitals.", "bonds_in_HSE06": {"broken": ["As7–As8", "H248–H249"], "formed": ["As7–H248", "As8–H249"]}, "reaction_energy_eV": {"HSE06": -0.08, "HISS": -0.22, "r²SCAN": -0.08, "r²SCAN+rVV10": -0.06, "RPBE": 0.21}, "paths": {"HSE06": {"distance_along_it_angstrom": [0.0, 2.6, 5.75, 9.11, 11.59, 14.56, 16.16], "uncorrected_energy_eV": [0.0, 0.36, 0.45, 0.55, 0.04, 0.89, -0.08], "lengths_angstrom": {"As7–As8": [2.48, 4.44, 5.36, 5.3, 3.95, 4.1, 3.92], "As7–H248": [4.74, 4.66, 3.28, 2.34, 1.51, 1.53, 1.51], "As8–H249": [4.46, 5.12, 4.0, 2.24, 1.5, 1.51, 1.51], "H248–H249": [0.76, 0.75, 0.75, 0.77, 2.19, 3.28, 4.12]}}, "r²SCAN": {"distance_along_it_angstrom": [0.0, 2.54, 5.42, 8.75, 11.02, 13.83, 15.44], "uncorrected_energy_eV": [0.0, 0.35, 0.42, 0.58, 0.07, 0.87, -0.08], "lengths_angstrom": {"As7–As8": [2.49, 4.19, 5.18, 5.17, 3.99, 4.13, 3.92], "As7–H248": [4.76, 4.34, 3.05, 2.23, 1.51, 1.53, 1.51], "As8–H249": [4.46, 4.9, 3.9, 2.19, 1.5, 1.51, 1.51], "H248–H249": [0.75, 0.75, 0.75, 0.79, 2.1, 3.29, 4.14]}}}, "hydrogen's_vibrations_in_r²SCAN": {"moving_atoms_with_all_others_held": ["H248", "H249"], "harmonic_modes_per_cm": {"start": [244, 302, 399, 475, 639, 4157], "top": ["214i", 557, 580, 691, 1978, 2133], "end": [520, 562, 637, 676, 2168, 2193]}, "zero_point_energy_to_add_eV": {"barrier": {"H": -0.017, "D": -0.012}, "reverse_barrier": {"H": -0.051, "D": -0.036}, "reaction_energy": {"H": 0.033, "D": 0.024}}}, "electrons_in_HSE06": {"gap of In₀.₅Ga₀.₅As, eV": 0.52, "start": {"iao_charges": {"H248": 0.01, "H249": 0.01, "As7": -0.18, "As8": 0.1}}, "top": {"iao_charges": {"H248": -0.03, "H249": 0.01, "As7": -0.28, "As8": 0.14}}, "end": {"iao_charges": {"H248": -0.01, "H249": -0.01, "As7": -0.15, "As8": 0.13}}}, "ends_in_HSE06": {"start": [{"atom": "H248", "bonds_angstrom": {"H249": 0.757}}, {"atom": "H249", "bonds_angstrom": {"H248": 0.757}}, {"atom": "As7", "bonds_angstrom": {"As8": 2.475, "Ga16": 2.571, "Al111": 2.604, "In15": 2.852}, "bond_angles_degrees": [94.0, 99.2, 104.0, 104.7, 110.4, 138.5]}, {"atom": "As8", "bonds_angstrom": {"H108": 1.504, "As7": 2.475, "Ga14": 2.57, "In11": 2.663}, "bond_angles_degrees": [97.4, 102.6, 106.1, 114.1, 116.8, 117.3]}], "end": [{"atom": "H248", "bonds_angstrom": {"As7": 1.514}}, {"atom": "H249", "bonds_angstrom": {"As8": 1.508}}, {"atom": "As7", "bonds_angstrom": {"H248": 1.514, "Ga16": 2.482, "Al111": 2.634, "In15": 2.778}, "bond_angles_degrees": [91.6, 93.3, 98.0, 108.3, 115.0, 134.9]}, {"atom": "As8", "bonds_angstrom": {"H108": 1.497, "H249": 1.508, "Ga14": 2.496, "In11": 2.672}, "bond_angles_degrees": [100.5, 104.3, 106.5, 107.7, 113.1, 122.4]}]}, "near_atoms_in_HSE06_angstrom": {"start": {"H249": [-3.22, 2.55, -0.05], "As8": [0.57, 0.33, 0.71], "H108": [0.99, 0.54, -0.72], "O167": [-0.08, -0.42, -2.82], "As7": [-0.91, -1.62, 0.33], "Al111": [-0.05, -2.03, -2.09], "Ga14": [-0.49, 2.39, 1.81], "Al233": [-0.79, 1.13, -2.95], "H248": [-3.83, 2.11, 0.06], "In11": [2.66, -0.77, 1.94], "O241": [0.57, 2.23, -2.49], "O156": [1.85, -2.14, -2.36], "O205": [-1.93, 2.29, -2.21], "In15": [-3.26, -0.66, 1.63], "Ga16": [-0.02, -3.44, 1.91], "O176": [-1.9, -2.3, -2.76], "O160": [-3.79, 0.27, -2.39], "As5": [-1.04, 4.48, 0.3], "O227": [-0.03, -3.97, -2.44], "Al144": [-3.74, 2.33, -2.53], "Al142": [-1.73, -4.04, -2.85], "H107": [-3.77, -3.62, 0.47], "As4": [-5.6, -0.07, 0.7], "Al218": [-5.44, 0.38, -1.61], "O175": [-3.07, -4.79, -1.98], "Ga10": [5.46, 2.07, 1.67], "Al115": [-2.81, 5.22, -1.5], "O197": [-5.52, 2.14, -2.01], "O127": [-4.03, 4.19, -2.29], "In13": [-3.3, 5.32, 1.75], "Al188": [-4.88, -4.0, -2.22], "As2": [-4.87, -4.65, 0.26]}, "top, those over 0.1 Å from the start": {"H249": [0.0, 0.0, 0.0], "As8": [1.0, 0.91, 0.66], "H108": [1.75, 1.46, -0.51], "O167": [-0.14, -0.41, -2.67], "As7": [-1.15, -2.53, 0.08], "Ga14": [-0.38, 2.62, 1.83], "H248": [-2.59, -2.01, 0.07], "In15": [-3.34, -0.55, 1.81], "Ga16": [-0.13, -3.64, 1.98], "O176": [-1.89, -2.32, -2.92], "O227": [0.0, -4.0, -2.56]}, "end, those over 0.1 Å from the start": {"H249": [0.09, 0.13, -0.15], "As8": [1.06, 0.96, 0.66], "H108": [1.86, 1.58, -0.44], "O167": [-0.17, -0.42, -2.63], "As7": [-1.24, -2.2, 0.27], "Ga14": [-0.39, 2.6, 1.87], "H248": [-2.12, -3.34, -0.17], "In15": [-3.18, -0.71, 1.59], "Ga16": [-0.04, -3.58, 1.95], "H107": [-3.86, -3.68, 0.43], "As4": [-5.5, -0.01, 0.7], "Ga10": [5.58, 2.11, 1.69], "As2": [-4.94, -4.73, 0.25]}}, "other_routes_in_r²SCAN": ["Its top lies 0.13 eV under the given one's, and in it As1–As8 also breaks and As7–As8 doesn't change as named."], "run_times": ["r²SCAN relaxation in our DFT code (247 atoms): 162 s on 16 vCPUs (AMD EPYC).", "r²SCAN single point with a search for lower states in our DFT code, 4 runs (247 to 249 atoms): 107 to 164 s each on 32 vCPUs (AMD EPYC, Intel Xeon).", "sketches of the reaction's routes from a model of springs: 3 s on 2 vCPUs (Intel Xeon).", "searches for saddles and their ends with a learned potential, and not DFT (249 atoms): 36 s on one shared H100.", "r²SCAN single point in our DFT code, 4 runs (249 atoms): 83 to 180 s each on 16 vCPUs (AMD EPYC, AMD EPYC 9755, Intel Xeon).", "r²SCAN relaxation of a reaction's end in our DFT code, 2 runs (249 atoms): 224 to 1,005 s each on 16 vCPUs (AMD EPYC, Intel Xeon).", "r²SCAN relaxation of a reaction's end in our DFT code, 6 runs (249 atoms): 13 to 18 s each on one H100.", "r²SCAN elastic band in our DFT code, 2 runs (249 atoms): 91 to 168 s each on one H100.", "HSE06 relaxation in our DFT code (247 atoms): 280 s on 32 vCPUs (AMD EPYC).", "HSE06 single point with a search for lower states in our DFT code (247 atoms): 54 s on one H200.", "HSE06 relaxation of a reaction's end in our DFT code (249 atoms): 205 s on 32 vCPUs (AMD EPYC).", "HSE06 relaxation of a reaction's end in our DFT code (249 atoms): 33 s on one H100.", "HSE06 elastic band in our DFT code (249 atoms): 209 s on one H100.", "HSE06 single point with a search for lower states in our DFT code, 3 runs (249 atoms): 54 to 68 s each on one H100.", "HISS single point with a search for lower states in our DFT code, 3 runs (249 atoms): 67 to 106 s each on one H100.", "HISS single point with a search for lower states in our DFT code (247 atoms): 81 s on one H200.", "RPBE single point with a search for lower states in our DFT code, 4 runs (247 to 249 atoms): 78 to 251 s each on 32 vCPUs (AMD EPYC, Intel Xeon).", "r²SCAN+rVV10 single point with a search for lower states in our DFT code, 4 runs (247 to 249 atoms): 88 to 559 s each on 32 vCPUs (AMD EPYC, Intel Xeon).", "r²SCAN displacements of hydrogen in our DFT code, 3 runs (249 atoms): 554 to 2,122 s each on 16 vCPUs (AMD EPYC, Intel Xeon)."]}